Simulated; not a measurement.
{"formula": "Y3Ni", "space_group": "Pnma", "property": "orbital make-up of the electronic states", "method": {"name": "r²SCAN, with Löwdin's projections of the states", "program": "our DFT code", "known_error": "In our tests on 61 crystals, our DFT code and VASP agreed within 0.05 eV on a centre and 1 point on a share nine times in ten, but another choice of orbitals often changes a share by 10 to 60% of itself, and typically moves a centre by 0.1 eV, or by 0.3 for an early metal's d and 0.7 for a metal's p."}, "notes": ["Our DFT code projects the states on free atoms' orbitals, made orthogonal by Löwdin's method, and our own script averages over energy, so counts and shares are approximate.", "A shell's centre is the mean energy of the middle 80% of its filled states, over all its element's atoms, and its marks are the means around their 10% and 90% points. Its count includes its share of the bonds, so a formally empty shell has one too.", "Energies are from the Fermi level, and states are counted down to −12 eV, or −17 for Y 4d. A shell may have gaps between its marks, so its centre is a mean and needn't be a level. Weight in a distant band can pull a mark far out, and the centre too.", "Densities of states are of both spins, and are converged to about 5%, except beside narrow peaks and in dips. Those at the Fermi level are averaged over about 0.1 eV, so beside a steep edge they take in its tail.", "The rest of the states lies in shells that aren't named, such as most elements' outer s, or in no orbital, as between the atoms. Most metals' empty p shells aren't projected on, so their neighbours' counts and shares take in part of that weight.", "The d shell of Y is wide enough to take in part of the neighbours' states, so its weight in the filled states and at the Fermi level can be too high."], "caution": "The crystal's structure or ground state is in some doubt; see the notes after the results.", "structure": {"cell": {"a": 6.873, "b": 9.8, "c": 6.333}, "sites": [["Y", "4c", 0.0378, 0.25, 0.1462], ["Y", "8d", 0.1702, 0.0686, 0.6804], ["Ni", "4c", 0.3839, 0.25, 0.9436]], "relaxed_in": "r²SCAN", "starting_structure": "a calculated one from the Materials Project"}, "values": {"filled_shells": {"Y 4d": {"electrons_per_atom": 2.1, "centre_eV": -1.29, "lower_mark_eV": -2.7, "upper_mark_eV": -0.2}, "Ni 3d": {"electrons_per_atom": 8.9, "centre_eV": -2.04, "lower_mark_eV": -2.4, "upper_mark_eV": -1.5}}, "states_at_the_fermi_level_per_eV_per_atom": 0.94, "mean_states_per_eV_per_atom_in_ranges_from_the_fermi_level": {"−1.5 to 0 eV": 0.85, "−0.3 to 0 eV": 1.13, "0 to 0.3 eV": 0.89, "0 to 1.5 eV": 1.14}, "shares_at_the_fermi_level_percent": {"Y 4d": 76, "Ni 3d": 7, "the rest": 17}, "states_at_the_fermi_level_per_eV_per_atom_of_its_element": {"Y 4d": 0.95, "Ni 3d": 0.26}}, "ground_state": {"method": "r²SCAN", "program": "our DFT code", "energy_above_hull_meV_per_atom": 0, "magnetic_order": "ferromagnetic"}, "notes_on_the_results": {"notes": ["Within 1.5 eV of the Fermi level the density of states, per eV and atom and averaged over about 0.1 eV, is highest (1.55) at +1.25 eV. Within 1.5 eV of the Fermi level it is lowest (0.52) at −1.15 eV.", "The remaining notes are on the crystal's structure and ground state.", "DFT often gives a metal weak moments that the real one lacks, so this one's may not be real."]}, "run_times": {"this_property": ["Our DFT code, r²SCAN single point with density of states (16 atoms, 120 k-points, 770-point k-mesh for the density of states, spin-polarised): 96 s on 16 vCPUs (AMD EPYC)."]}}